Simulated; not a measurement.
{"formula": "CrVO2Br2", "space_group": "Pmm2", "property": "orbital make-up of the electronic states", "method": {"name": "r²SCAN+U+rVV10 (U = 1 eV on Cr and 1 eV on V), with Löwdin's projections of the states", "program": "our DFT code", "known_error": "In our tests on eleven compounds of Cr to Ni, VASP's U, which acts on other orbitals than our DFT code's, gave the d states 1 to 9 points more of the valence edge, in one made the lowest empty state another band's, and moved the d states' centre up by up to 0.4 eV and the anion's p down by up to 0.6 in the five where those were compared, while another choice of orbitals often changes a share by 10 to 60% of itself."}, "notes": ["Our DFT code projects the states on free atoms' orbitals, made orthogonal by Löwdin's method, and our own script averages over energy, so counts and shares are approximate.", "A shell's centre is the mean energy of the middle 80% of its filled states, over all its element's atoms, and its marks are the means around their 10% and 90% points. Its count includes its share of the bonds, so a formally empty shell has one too.", "What a shell has below the lowest energy that is counted, as in the 2s bands of N, O and F, is left out, so its count can be short.", "Energies are from the valence-band top, and states are counted down to −12 eV. A shell may have gaps between its marks, so its centre is a mean and needn't be a level. Weight in a distant band can pull a mark far out, and the centre too.", "The U lowers the filled states of the shell that it acts on and raises the empty ones, so these figures depend on its size.", "The shares of the highest filled and the lowest empty state are means over any states that are degenerate with them. Those within 0.3 eV can differ, since a flatter band nearby can outweigh that state.", "The rest of the states lies in shells that aren't named, such as most elements' outer s, or in no orbital, as between the atoms. Most metals' empty p shells aren't projected on, so their neighbours' counts and shares take in part of that weight.", "These states are calculated without spin–orbit coupling, which would split Br 4p.", "The remaining notes are on the crystal's structure and ground state.", "In our tests on oxides, the gap in r²SCAN with a U missed measured ones by 0.5 eV on average, and was about as often too wide as too narrow.", "r²SCAN+U+rVV10 can choose the wrong magnetic order, or give one to a crystal that really has none."], "caution": "The crystal's structure or ground state is in some doubt; see the notes after the results.", "structure": {"cell": {"a": 3.352, "b": 3.821, "c": 8.313}, "sites": [["Cr", "1a", 0, 0, 0], ["V", "1d", 0.5, 0.5, 0.2063], ["O", "1b", 0, 0.5, 0.0561], ["O", "1c", 0.5, 0, 0.1445], ["Br", "1b", 0, 0.5, 0.4321], ["Br", "1c", 0.5, 0, 0.7804]], "relaxed_in": "r²SCAN+U+rVV10 (U = 1 eV on Cr and 1 eV on V)", "starting_structure": "a calculated one from the Open Quantum Materials Database"}, "values": {"filled_shells": {"Cr 3d": {"electrons_per_atom": 4.2, "centre_eV": -2.94, "lower_mark_eV": -5.8, "upper_mark_eV": -1.1}, "V 3d": {"electrons_per_atom": 3.2, "centre_eV": -2.31, "lower_mark_eV": -5.7, "upper_mark_eV": -0.3}, "O 2p": {"electrons_per_atom": 5.0, "centre_eV": -4.58, "lower_mark_eV": -6.3, "upper_mark_eV": -2.1}, "Br 4p": {"electrons_per_atom": 5.3, "centre_eV": -2.77, "lower_mark_eV": -4.6, "upper_mark_eV": -1.3}}, "shares_within_0.3_eV_of_the_valence_band_top_percent": {"V 3d": 60, "Br 4p": 17, "O 2p": 16, "Cr 3d": 5, "the rest": 2}, "shares_within_0.3_eV_of_the_conduction_band_bottom_percent": {"V 3d": 81, "Cr 3d": 9, "Br 4p": 4, "O 2p": 3, "the rest": 2}, "shares_of_the_highest_filled_state_percent": {"V 3d": 70, "O 2p": 15, "Br 4p": 10, "Cr 3d": 1, "the rest": 3}, "shares_of_the_lowest_empty_state_percent": {"V 3d": 78, "Cr 3d": 13, "Br 4p": 3, "O 2p": 3, "the rest": 2}, "other_spins_edge_below_the_valence_band_top_eV": 1.13, "other_spins_edge_above_the_conduction_band_bottom_eV": 1.3, "top_and_bottom_have_opposite_spins": false}, "ground_state": {"method": "r²SCAN+U+rVV10", "program": "our DFT code", "energy_above_hull_meV_per_atom": 43, "magnetic_order": "ferromagnetic", "kind_of_order_is_decided_in_this_method": false}, "notes_on_the_results": {"notes": ["The remaining notes are on the crystal's structure and ground state.", "The magnetic order is undecided, since the lowest states are too close to rank with confidence.", "The electrons with a U may settle in several states, and this is the lowest that a search found in this cell."]}, "run_times": {"this_property": ["Our DFT code, r²SCAN+U+rVV10 single point with density of states (6 atoms, 288 k-points, 1,785-point k-mesh for the density of states, spin-polarised): 46 s on 16 vCPUs (Intel Xeon)."]}}